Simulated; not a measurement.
{"formula": "MgInNpBr6", "space_group": "P-31c", "property": "magnetic ordering temperature, exchange couplings and magnons", "method": {"name": "r²SCAN+U (U = 1 eV on Np) fit to collinear orders' energies, with a classical Monte Carlo", "program": "The DFT code and UppASD 6.0.2", "known_error": "Our tests had too few crystals with such spins to give its error."}, "notes": ["These values belong to the calculated collinear order, which may well not be the real one, and another order would have others.", "The couplings are from the energies of collinear orders, with the relaxed crystal held. 9 runs were made, in cells of up to 36 atoms. The k-meshes have 8 to 32 points.", "The remaining notes are on the crystal's structure and ground state.", "The ground state's moments on neptunium are the spins alone, without the orbital moments that spin–orbit coupling brings. The real moments on neptunium, and their order, may be quite different, or they may vanish.", "r²SCAN+U can choose the wrong magnetic order, or give one to a crystal that really has none."], "caution": "Some of these results are doubtful; see the notes after them.", "structure": {"cell": {"a": 7.3, "c": 14.025}, "sites": [["Mg", "2c", "1/3", "2/3", 0.25], ["In", "2b", 0, 0, 0], ["Np", "2d", "2/3", "1/3", 0.25], ["Br", "12i", 0.0233, 0.3782, 0.138]], "relaxed_in": "r²SCAN+U (U = 1 eV on Np)", "starting_structure": "a calculated one from the Alexandria database"}, "values": {"curie_temperature_K": null}, "ground_state": {"method": "r²SCAN+U", "program": "dft", "energy_above_hull_meV_per_atom": 49, "magnetic_order": "ferromagnetic", "kind_of_order_is_decided_in_this_method": false}, "notes_on_the_results": {"notes": ["The fit is too poor for any of the figures below to be given as a value. Such a misfit comes from couplings of more than two spins, from orbitals that are filled differently in different orders, or from longer couplings than could be fitted.", "They are fitted to E = −Σ J e·e over pairs of unit vectors, so a positive J favours parallel spins. There are 2 couplings, out to 8.2 Å, which take in those of longer bonds. Of the couplings, 1 is too small to tell from none, and taken as none. The fit misses the energies by 0.01 meV per spin, where those energies span 0.03 meV per spin. The spins are Np 4.0 μB, by the orders' net moments. Spin–orbit coupling is left out, and the functional describes the f moments of Np badly, so what follows may be far from the truth.", "No coupling reaches 0.01 meV, so its spins are as good as free, and there are no values.", "The remaining notes are on the crystal's structure and ground state.", "The magnetic order is undecided, since the lowest states are too close to rank with confidence. The spins lie 7.3 Å or more apart and hardly couple, so they would be paramagnetic at all but the lowest temperatures."]}, "run_times": {"this_property": ["r²SCAN+U single point, 2 runs (18 atoms, 32 k-points, spin-polarised): 76 to 94 s each on 4 vCPUs (Intel Xeon).", "r²SCAN+U single point, 7 runs (36 atoms, spin-polarised): from 52 s to 95 s (both of those: 12 k-points) on 16 vCPUs (Intel Xeon), summing to 7.8 min.", "Together these used 2.3 vCPU-hours."]}}